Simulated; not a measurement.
{"formula": "MgPt2Ga2", "space_group": "Pmmn", "property": "relaxed structure and formation energy", "method": {"name": "r²SCAN", "program": "our DFT code", "known_error": "On alloys and other crystals with few anions or none in our tests, it missed measured formation enthalpies by 0.05 eV per atom and volumes by 1.5% on average. Its competing phases and elements may have used any of our builds. Put on one zero, their energies agreed within 0.13 meV per atom in nine of ten, but about one magnetic run in fifty ended in another state."}, "notes": ["A learned potential took the relaxation's first steps, and DFT finished it. No distortion of lower symmetry was looked for, except any that an order of spins or orbitals brings, so the crystal may be unstable against one.", "The values with spin–orbit coupling rest on a further run, with no atom moved. All the others leave it out. In our tests on six compounds, our DFT code and VASP differed by 0.01 eV per atom on average in the coupling's effect on the formation energy.", "The hull is built from a list of measured and predicted phases of these elements, in the same method. Most of those were relaxed by a learned potential and then loosely by DFT, which in a few left the potential's cell as it was.", "In our tests the cohesive energies of 22 transition metals missed by 0.4 eV per atom on average, and a compound carries its elements' errors in proportion.", "The states at the Fermi level are averaged over about 0.1 eV.", "A label such as Pt1 counts that element's sites, in the structure's order.", "The formation energy is relative to hcp Mg, fcc Pt and α-Ga."], "values": {"formation_energy_eV_per_atom": -0.729, "energy_above_hull_meV_per_atom": 24, "cohesive_energy_eV_per_atom": 4.48, "band_gap_eV": 0.0, "states_at_fermi_level_per_eV_per_atom": 0.32, "unenhanced_sommerfeld_coefficient_mJ_per_K2_per_mol_of_atoms": 0.75, "density_g_per_cm3": 11.0, "volume_Å3_per_atom": 16.73, "magnetic_order": "none", "formation_energy_with_spin_orbit_eV_per_atom": -0.703, "band_gap_with_spin_orbit_eV": 0.0, "states_at_fermi_level_with_spin_orbit_per_eV_per_atom": 0.32, "dimensions_of_bonding": 3, "is_polar": false, "nearest_neighbours_Å": {"Pt–Ga": 2.55, "Mg–Pt": 2.65}, "neighbours": {"Mg": "6 Pt (2 at 2.65, 2 at 2.72 and 2 at 2.78 Å) and 5 Ga (4 at 2.95 and 1 at 2.96 Å)", "Pt1": "4 Ga (2 at 2.61 and 2 at 2.75 Å), 4 Mg (2 at 2.72 and 2 at 2.78 Å) and 4 Pt at 2.95 Å", "Pt2": "6 Ga (2 at 2.55, 2 at 2.57 and 2 at 2.61 Å) and 2 Mg at 2.65 Å", "Ga1": "4 Pt (2 at 2.55 and 2 at 2.57 Å), 5 Ga (4 at 2.95 and 1 at 3.21 Å) and 1 Mg at 2.96 Å", "Ga2": "6 Pt (4 at 2.61 and 2 at 2.75 Å), 4 Mg at 2.95 Å and 1 Ga at 3.21 Å"}, "lowest_mixture_of_other_formulas": [{"formula": "MgPtGa", "space_group": "Pnma", "share_of_atoms": 0.6, "formation_energy_eV_per_atom": -0.782, "structure_is_by_analogy": true}, {"formula": "PtGa", "space_group": "P6_3/mmc", "share_of_atoms": 0.4, "formation_energy_eV_per_atom": -0.708, "structure_is_from": "Alexandria"}], "energy_above_that_mixture_meV_per_atom": 24}, "structure": {"origin_choice": 2, "cell": {"a": 4.028, "b": 4.299, "c": 9.66}, "sites": [["Mg", "2a", 0.25, 0.25, 0.186], ["Pt", "2b", 0.25, 0.75, 0.003], ["Pt", "2b", 0.25, 0.75, 0.3463], ["Ga", "2a", 0.25, 0.25, 0.4921], ["Ga", "2a", 0.25, 0.25, 0.8249]], "relaxed_in": "r²SCAN", "before_relaxation": {"source": "a calculated one from the Alexandria database", "space_group": "Pmmn", "origin_choice": 2, "cell": {"a": 4.111, "b": 4.335, "c": 9.662}, "sites": [["Mg", "2a", 0.25, 0.25, 0.185], ["Pt", "2b", 0.25, 0.75, 0.0039], ["Pt", "2b", 0.25, 0.75, 0.3462], ["Ga", "2a", 0.25, 0.25, 0.4942], ["Ga", "2a", 0.25, 0.25, 0.8242]]}}, "notes_on_the_results": {"notes": ["Learned potentials relaxed some other structures of this formula and put them higher, and DFT didn't calculate them. The nearest is in space group P2_1/c, and is estimated to lie about 110 meV per atom higher.", "The relaxed crystal is itself among the listed phases, one from Alexandria.", "No lower state came from starting with parallel or opposed spins."]}, "run_times": {"relaxation_and_ground_state": ["The learned potential PET-MAD, first guess at the structure, which DFT may not use (10 atoms): 11 s on 4 vCPUs (Intel Xeon).", "Our DFT code, r²SCAN single point, 9 runs (10 atoms): from 10 s (196 k-points, light settings) to 24 s (540 k-points) on 4 vCPUs (AMD EPYC), summing to 2.4 min.", "Our DFT code, r²SCAN single point, 4 runs (20 atoms, spin-polarised, light settings): from 15 s (108 k-points) to 17 s (96 k-points) on 16 vCPUs (AMD EPYC), summing to 64 s.", "Our DFT code, r²SCAN relaxation, 2 runs (10 atoms, 5 steps): 10 s (252 k-points) and 19 s (540 k-points) on 16 vCPUs (AMD EPYC).", "Our DFT code, r²SCAN single point with band energies (10 atoms, 252 k-points, bands at 236 k-points): 13 s on 16 vCPUs (AMD EPYC).", "Our DFT code, r²SCAN single point with density of states (10 atoms, 147 k-points, 1,176-point k-mesh for the density of states): 9 s on 16 vCPUs (AMD EPYC).", "Our DFT code, r²SCAN+SOC single point with density of states (10 atoms, 147 k-points, 1,176-point k-mesh for the density of states): 36 s on 16 vCPUs (AMD EPYC).", "Together these used 51 vCPU-minutes."]}}